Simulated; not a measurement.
{"formula": "Mn2Ir5GaB2", "space_group": "P4/mbm", "property": "Bader charges", "method": {"name": "r²SCAN, with Bader's analysis of the density", "program": "our DFT code", "known_error": "In our tests on over 100 crystals, our DFT code's and VASP's mean charges of an element differed by 0.01 e in the median, and by about 0.3 e at most, in perchlorates, where our DFT code's match a calculation with all the electrons."}, "notes": ["Sites are numbered by element in the order of the structure's list, and are given only where an element's atoms differ by 0.05 e or more.", "A Bader charge is not an oxidation state: in a salt it's usually smaller, and in an alloy it also counts how the atoms share the space.", "Our own script averages the atoms' charges, and gives any maximum of the density on a bond between two like atoms of a non-metal or metalloid to those atoms.", "Electrons between the atoms, as in an electride, count as an atom's unless the density has a maximum there.", "The values leave out spin–orbit coupling.", "The remaining notes are on the crystal's structure and ground state.", "r²SCAN can give a metal moments that are too large, or that the real one lacks, and can choose the wrong order."], "values": {"mean_charges_e": {"Mn": 1.08, "Ir": -0.66, "Ga": 0.72, "B": 0.21}, "charges_of_unlike_sites_e": {"Ir1": -0.56, "Ir2": -0.68}, "mean_basin_volumes_Å3": {"Mn": 10.1, "Ir": 17.1, "Ga": 9.9, "B": 5.9}}, "structure": {"cell": {"a": 9.366, "c": 2.905}, "sites": [["Mn", "4g", 0.1768, 0.6768, 0], ["Ir", "2c", 0, 0.5, 0.5], ["Ir", "8j", 0.0713, 0.2141, 0.5], ["Ga", "2a", 0, 0, 0], ["B", "4g", 0.3736, 0.8736, 0]], "relaxed_in": "r²SCAN", "starting_structure": "a calculated one from the Alexandria database"}, "ground_state": {"method": "r²SCAN", "program": "our DFT code", "energy_above_hull_meV_per_atom": 0, "magnetic_order": "antiferromagnetic"}, "run_times": {"this_property": ["Our DFT code, r²SCAN single point with Bader charges (40 atoms, 180 k-points, spin-polarised): 1.9 min on 16 vCPUs (AMD EPYC)."]}}